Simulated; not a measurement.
{"formula": "MnPtAsO6", "space_group": "C2/c", "property": "relaxed structure and formation energy", "method": {"name": "r²SCAN+U (U = 1.7 eV on Mn)", "program": "dft", "known_error": "On oxides and halides with a U in our tests, it missed measured formation enthalpies by 0.03 eV per atom and volumes by 1% on average. Its competing phases and elements may have used any of our builds. Put on one zero, their energies agreed within 0.13 meV per atom in nine of ten, but about one magnetic run in fifty ended in another state."}, "notes": ["A learned potential took the relaxation's first steps, and DFT finished it. No distortion of lower symmetry was looked for, except any that an order of spins or orbitals brings, so the crystal may be unstable against one.", "The values with spin–orbit coupling rest on a further run, with no atom moved and the spins started along c. All the others leave it out.", "The hull is built from a list of measured and predicted phases of these elements, in the same method. Most of those were relaxed by a learned potential and then loosely by DFT, which in a few left the potential's cell as it was.", "The energies of the metals with a U, and of O₂, F₂ and Cl₂, each have a shift that is fitted to measured formation enthalpies.", "A label such as O1 counts that element's sites, in the structure's order.", "r²SCAN+U can choose the wrong magnetic order, or give one to a crystal that really has none.", "With a U, an order of the d orbitals can distort a crystal far more than it really does."], "caution": "Some of these results are doubtful; see the notes after them.", "values": {"formation_energy_eV_per_atom": -1.319, "energy_above_hull_meV_per_atom": 50, "band_gap_eV": 0.0, "states_at_fermi_level_per_eV_per_atom": 0.04, "unenhanced_sommerfeld_coefficient_mJ_per_K2_per_mol_of_atoms": 0.1, "density_g_per_cm3": 7.53, "volume_Å3_per_atom": 10.31, "magnetic_order": "ferromagnetic", "kind_of_order_is_decided_in_this_method": false, "net_moment_μB_per_formula_unit": 4.0, "formation_energy_with_spin_orbit_eV_per_atom": -1.328, "band_gap_with_spin_orbit_eV": 0.0, "states_at_fermi_level_with_spin_orbit_per_eV_per_atom": 0.05, "dimensions_of_bonding": 3, "is_polar": false, "nearest_neighbours_Å": {"As–O": 1.81, "Pt–O": 1.97, "Mn–O": 1.99}, "neighbours": {"Mn": "6 O (2 at 1.99, 2 at 2.03 and 2 at 2.23 Å) [MnO₆ octahedron, uneven bonds, angles 86 to 94°]", "Pt": "6 O (2 at 1.97, 2 at 1.99 and 2 at 2.00 Å) [PtO₆ octahedron, angles 79 to 97°]", "As": "6 O (2 at 1.81 and 4 at 1.86 Å) [AsO₆ octahedron, angles 86 to 93°]", "O1": "1 As at 1.81 Å, 1 Pt at 1.97 Å (As–O–Pt 96°) and 1 Mn at 2.23 Å", "O2": "1 As at 1.86 Å, 1 Pt at 1.99 Å and 1 Mn at 2.03 Å", "O3": "1 As at 1.86 Å, 1 Mn at 1.99 Å and 1 Pt at 2.00 Å"}, "shortest_distances_of_other_pairs_Å": {"Mn–Pt": 3.53}, "lowest_mixture_of_other_formulas": [{"formula": "MnAsO4", "space_group": "P2_1/c", "share_of_atoms": 0.667, "formation_energy_eV_per_atom": -1.692, "structure_is_from": "the Materials Project"}, {"formula": "PtO2", "space_group": "Pnnm", "share_of_atoms": 0.333, "formation_energy_eV_per_atom": -0.724, "structure_is_from": "the Materials Project"}], "energy_above_that_mixture_meV_per_atom": 50}, "structure": {"cell": {"a": 5.048, "b": 8.452, "c": 8.714, "beta": 93.64}, "sites": [["Mn", "4a", 0, 0, 0], ["Pt", "4e", 0, 0.3307, 0.25], ["As", "4e", 0, 0.6634, 0.25], ["O", "8f", 0.139, 0.49, 0.6341], ["O", "8f", 0.1492, 0.1805, 0.6327], ["O", "8f", 0.1826, 0.1673, 0.1284]], "relaxed_in": "r²SCAN+U (U = 1.7 eV on Mn)", "before_relaxation": {"source": "a calculated one from the Alexandria database", "space_group": "P-31c", "cell": {"a": 5.068, "c": 9.121}, "sites": [["Mn", "2b", 0, 0, 0], ["Pt", "2c", "1/3", "2/3", 0.25], ["As", "2d", "2/3", "1/3", 0.25], ["O", "12i", 0.0191, 0.3672, 0.6352]]}}, "notes_on_the_results": {"notes": ["The states at the Fermi level are averaged over about 0.1 eV. Its bands overlap so little that this average may be what gives it most of them, so they and the Sommerfeld coefficient are only rough.", "The crystal's relaxation began in space group P-31c with 18 atoms in the primitive cell, and didn't keep that symmetry.", "Through its 6 O, Mn shares corners with 6 Pt and 6 As. Through its 6 O, Pt shares edges with 3 As, and corners with 6 Mn. Through its 6 O, As shares edges with 3 Pt, and corners with 6 Mn.", "The formation energy is relative to Mn's fitted energy, fcc Pt, black As (not its usual form) and O₂'s fitted energy.", "No other structure of this formula was found to lie lower.", "The gap depends on the magnetic order: on the k-points of the final runs in r²SCAN+U, an order with opposed spins at +10.1 meV per Mn has a gap of about 0.3 eV, where the given order has none.", "The starting structure's symmetry leaves electrons in a partly filled degenerate level, so strains that split it were tried too, and led to this state.", "Occupations of the d shells' natural orbitals, out of 1 for each spin, with U = 1.7 eV on Mn: Mn, majority 1.00, 0.99 × 2, 0.97, 0.54 and minority 0.19, 0.12, 0.07, 0.04 × 2.", "The electrons with a U may settle in several states, and this is the lowest that a search found in this cell. The orbitals with a U have less symmetry than the starting structure, and the atoms were free to follow.", "It has no gap, as the valence and conduction bands overlap, by at least 0.16 eV.", "With spin–orbit coupling it has no gap, as the valence and conduction bands, of both spins together, overlap by at least 0.10 eV. Without it there is none, as they overlap by at least 0.16 eV. The two overlaps come from different k-points, so a change in them needn't all be the coupling's.", "The crystal comes out as a metal with its U, which suits insulators: a U favours moments, and an order of charges or orbitals that would open a gap can be missed."]}, "run_times": {"relaxation_and_ground_state": ["The learned potential PET-OMat, first guess at the structure, which DFT may not use (18 atoms): 10 s on 4 vCPUs (AMD EPYC).", "r²SCAN+U single point, 8 runs (18 atoms, spin-polarised): from 12 s (32 k-points, light settings) to 45 s (192 k-points, light settings) on 4 vCPUs (AMD EPYC), summing to 3.1 min.", "r²SCAN+U single point, 49 runs (spin-polarised): from 9 s (18 atoms, 196 k-points, light settings) to 5.0 min (72 atoms, 192 k-points) on 16 vCPUs (AMD EPYC), summing to 31 min.", "r²SCAN+U search for the lowest filling of the orbitals, 3 runs (18 atoms, 18 k-points, spin-polarised, light settings): 15 to 18 s each on 4 vCPUs (AMD EPYC), summing to 50 s.", "r²SCAN+U relaxation, 9 runs (spin-polarised): from 23 s (18 atoms, 256 k-points, 7 steps) to 4.1 min (36 atoms, 120 k-points, 11 steps) on 16 vCPUs (AMD EPYC), summing to 16 min.", "r²SCAN+U single point with band energies, 4 runs (18 atoms, 500 k-points, spin-polarised): from 32 s (bands at 33 k-points) to 62 s (bands at 10 k-points) on 16 vCPUs (AMD EPYC), summing to 3.1 min.", "r²SCAN+U single point with density of states (18 atoms, 108 k-points, 864-point k-mesh for the density of states, spin-polarised): 19 s on 16 vCPUs (AMD EPYC).", "r²SCAN+U+SOC single point with density of states (18 atoms, 108 k-points, 864-point k-mesh for the density of states): 26 min on 16 vCPUs (Intel Xeon).", "r²SCAN+U+SOC single point with band energies (18 atoms, 108 k-points, bands at 20 k-points): 2.9 min on 16 vCPUs (AMD EPYC).", "Together these used 21 vCPU-hours."]}}